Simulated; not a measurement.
{"formula": "Mg3AgZn2", "space_group": "P4/mmm", "property": "electric field gradients and quadrupole couplings", "method": {"name": "r²SCAN", "program": "dft", "known_error": "In our tests on 74 crystals, 83 quadrupole couplings of various elements lay typically 10% from the measured ones, and within 25% four times in five, though small ones can be far off."}, "notes": ["The gradients are for atoms at rest. Vzz is the tensor's principal value of largest size. A coupling is the size of eQVzz/h, for the isotope's tabulated quadrupole moment Q (Stone, IAEA, INDC(NDS)-0833, 2021). A site's number counts its element's sites in the structure's order."], "caution": "Some of these results are doubtful; see the notes after them.", "values": {"sites": {"Mg1": {"Vzz_1e21_V_per_m2": -0.18, "asymmetry": 0.0, "isotope": "25Mg", "quadrupole_coupling_size_MHz": 0.888, "highest_NQR_line_MHz": 0.267}, "Mg2": {"Vzz_1e21_V_per_m2": -0.08, "asymmetry": 0.0, "isotope": "25Mg", "quadrupole_coupling_size_MHz": 0.366, "highest_NQR_line_MHz": 0.11}, "Ag": {"Vzz_1e21_V_per_m2": 0.31, "asymmetry": 0.0}, "Zn": {"Vzz_1e21_V_per_m2": -0.49, "asymmetry": 0.0, "Vzz_axis": "along c (towards a neighbouring Zn)", "isotope": "67Zn", "quadrupole_coupling_size_MHz": 1.46, "highest_NQR_line_MHz": 0.437}}}, "structure": {"cell": {"a": 3.307, "c": 9.647}, "sites": [["Mg", "1a", 0, 0, 0], ["Mg", "2g", 0, 0, 0.3305], ["Ag", "1d", 0.5, 0.5, 0.5], ["Zn", "2h", 0.5, 0.5, 0.1638]], "relaxed_in": "r²SCAN", "starting_structure": "a calculated one from the Alexandria database"}, "ground_state": {"method": "r²SCAN", "program": "dft", "energy_above_hull_meV_per_atom": 45, "magnetic_order": "none"}, "notes_on_the_results": {"notes": ["At Zn, a coarser mesh of k-points changes the gradient by 12%.", "At Mg1, Mg2 and Ag, a coarser mesh of k-points may change the gradient by up to a quarter, or by 0.04 × 10²¹ V/m² where it is small."]}, "run_times": {"this_property": ["r²SCAN single point with electric field gradients (6 atoms, 3,888 k-points): 12 s on 16 vCPUs (Intel Xeon).", "r²SCAN single point with electric field gradients (6 atoms, 1,800 k-points): 31 s on 4 vCPUs (Intel Xeon).", "Together these used 5.3 vCPU-minutes."]}}